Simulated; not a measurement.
{"formula": "LaPd2Zn2", "space_group": "C2/m", "property": "electric field gradients and quadrupole couplings", "method": {"name": "r²SCAN", "program": "our DFT code", "known_error": "In our tests on 74 crystals, 83 quadrupole couplings of various elements lay typically 10% from the measured ones, and within 25% four times in five, though small ones can be far off."}, "notes": ["The gradients are for atoms at rest. Vzz is the tensor's principal value of largest size. A coupling is the size of eQVzz/h, for the isotope's tabulated quadrupole moment Q (Stone, IAEA, INDC(NDS)-0833, 2021).", "The gradient at Pd is what is left of large parts that cancel. In our repeats of gradients over 0.3 × 10²¹ V/m² that passed our other checks, our DFT code's and VASP's sizes differed by over a quarter at 3 of 36 sites of Pd and 12 of 55 of Pt."], "caution": "Some of these results are doubtful; see the notes after them.", "structure": {"cell": {"a": 5.987, "b": 6.904, "c": 5.358, "beta": 118.64}, "sites": [["La", "2a", 0, 0, 0], ["Pd", "4h", 0, 0.2223, 0.5], ["Zn", "4i", 0.3865, 0, 0.7296]], "relaxed_in": "r²SCAN", "starting_structure": "a calculated one from the Alexandria database"}, "values": {"sites": {"La": {"Vzz_1e21_V_per_m2": -9.98, "asymmetry": 0.18, "Vzz_axis": "at 37° to its shortest bond (to Pd)", "isotope": "139La", "quadrupole_coupling_size_MHz": 49.7, "highest_NQR_line_MHz": 10.6}, "Pd": {"Vzz_1e21_V_per_m2": 10.1, "asymmetry": 0.18, "isotope": "105Pd", "quadrupole_coupling_size_MHz": 160, "highest_NQR_line_MHz": 47.8}, "Zn": {"Vzz_1e21_V_per_m2": 2.69, "asymmetry": 0.14, "isotope": "67Zn", "quadrupole_coupling_size_MHz": 7.93, "highest_NQR_line_MHz": 2.37}}}, "ground_state": {"method": "r²SCAN", "program": "our DFT code", "energy_above_hull_meV_per_atom": 52, "magnetic_order": "none"}, "notes_on_the_results": {"notes": ["At Pd and Zn, a coarser mesh of k-points may change the gradient by up to a quarter, or by 0.04 × 10²¹ V/m² where it is small."]}, "run_times": {"this_property": ["Our DFT code, r²SCAN single point with electric field gradients, 2 runs (5 atoms): 17 s (2,156 k-points) and 36 s (4,032 k-points) on 16 vCPUs (Intel Xeon)."]}}